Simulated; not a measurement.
{"film": "amorphous Ga₂O₃", "defect": "one H in an oxygen vacancy", "method": "Plane-wave PAW DFT in VASP 6.6.1, with the potentials In_d, Ga_d_GW, Zn, O and H, at 450 eV, in a periodic amorphous cell of about 72 metal atoms, made self-consistent at the one k-point (¼, ¼, ¼). Each run begins with a rough one in PBEsol, which in a charged cell gives a BRMIX warning, as it starts from neutral atoms. Every run is a single point at a structure that r²SCAN relaxed in our DFT code, in a cell that a learned potential had quenched. A defect's structure is a minimum from a search about one site. It needn't be the lowest there, nor its charge the stable one. The cell has one defect for about 100 O, and a uniform background cancels any charge. Its O are matched to the perfect film's by the least movement, which also names any vacant site, and a distance from the defect is from the nearest of that site and its H. r²SCAN and LAK are meta-GGAs, and HSE06 is a screened hybrid. A quadrupole coupling, as NMR sees it, is C_Q = eQV_zz/h, where V_zz is the largest principal value in size of the electric field gradient at the nucleus, with the atoms at rest and no spin. η is that tensor's asymmetry, from 0 to 1, and near 1 the sign of C_Q means little. Q is 2.85783 for ²H, −25.58 for ¹⁷O, 772 for ¹¹⁵In, 107 for ⁷¹Ga and 122 for ⁶⁷Zn, in mb (Pyykkö, Mol. Phys. 116, 1328, 2018), the last good to 8%. The cores are frozen, so their polarisation is left out. The atoms described are any H, any hydroxyl's O, the nearest metal to any H on metal and, where electrons are trapped, the nearby metal or pair of metals whose spheres gain most s electrons in r²SCAN. Beside an H, those must also match the metals that hold the electrons in our DFT code. If that leaves no O or no metal, the most changed one is added, which is that within 4 Å whose 1s level the defect moves most, up or down. In, Ga and Zn count as bonded to O within 2.65, 2.35 and 2.5 Å, and to H within 2.45, 2.2 and 2.25, and H to O within 1.3.", "film's_making": "The film is modelled by 8 cubic, periodic and stoichiometric cells of 180 atoms, with no surface and no hydrogen of their own. A learned potential cooled each from a melt, at 10 K/ps from 1,900 to 700 K, at no pressure. r²SCAN relaxed the cells to zero pressure, though a cube keeps a shear stress of about 1 GPa, and aged them: it put a vacancy (neutral, and +2) or a proton at each O, or a hydride beside each metal atom, relaxed, undid that and relaxed again, and kept any form that was over 0.04 eV lower with no O–O or metal–metal bond. A wider search can still find lower ones. A sputtered or ALD film isn't made so, and its structure may differ.", "known_errors": "Against PySCF's r²SCAN with all electrons in 11 small molecules, the gradients at In, Ga and Zn were on average 10 to 12% too small with the usual potentials, and 2 to 4% with semicore ones, which free the next s and p shells. With either they were about 4% too small at O, and 3% too large at H. In four cells of amorphous InGaZnO₄, semicore potentials raised In's by 10%, Ga's by 9% and Zn's by 4%. No value here is corrected for that. In five defects' cells with the usual potentials, a cutoff of 600 eV or four k-points moved an element's in r²SCAN by under 1% on average. No larger cell was tried, and no second code has repeated a film.", "lab_check": "Against seven measured couplings of Zn, Ga and O in crystalline oxides and hydroxides, r²SCAN's median miss was 20%, which misses our bar of 15%, LAK's 20% and HSE06's 18%. r²SCAN's were 20 to 26% too small at three Ga, 43% at the one Zn, and up to 17% too large at three O. With semicore potentials, which we tried afterwards, its median miss was 18%. We found none at In or H, or in a film.", "series": "Quadrupole couplings: single H atoms in oxygen vacancies in amorphous Ga₂O₃", "cell": {"name": "cell 1, site 178", "atoms_with_no_defect": "Ga72 O108", "side_Å": 12.95, "film's_density_g/cm³": 5.26}, "charge": "+1", "hydrogen_is": "H on metal", "metals_about_the_vacant_site_in_the_perfect_film": "Ga3", "atoms_within_4_Å_of_the_defect_or_described_below,_by_their_numbers_in_this_cell,_xyz_in_Å": "the vacant site: -0.20 0.02 0.00; H 179: 0.00 0.00 0.00; Ga 6: 0.73 -1.35 -0.59; Ga 58: 0.86 0.35 1.69; O 94: 1.91 -1.06 1.05; O 137: 0.27 -0.86 -2.48; O 116: 1.12 2.13 1.13; O 177: -0.88 0.84 2.50; O 173: -0.77 2.66 -0.86; O 157: -0.32 -2.81 -0.05; Ga 17: 1.09 2.56 -0.75; O 140: -2.98 1.09 0.33; Ga 31: -2.33 1.78 -1.28; O 141: 2.25 1.32 -1.72; O 170: -2.67 0.23 -2.19; Ga 40: -2.32 1.80 1.92; O 95: 1.90 -2.70 -1.20; Ga 0: 1.61 0.27 -3.12; O 136: -3.23 -2.22 -0.09; O 114: 1.39 0.20 3.50; Ga 5: -3.83 -0.91 -1.21", "nuclei": [{"nucleus": "²H of atom 179", "is": "an H on metal", "neighbours_(and_how_many_O_each_metal_has)": "Ga at 1.65 Å (4 O), Ga at 1.93 Å (4 O); nearest O at 2.42 and 2.64 Å", "C_Q_MHz": {"r²SCAN": 0.05, "LAK": 0.053, "HSE06": 0.051}, "η": {"r²SCAN": 0.57, "LAK": 0.56, "HSE06": 0.58}}, {"nucleus": "¹⁷O of atom 177", "is": "the most changed O within 4 Å", "neighbours_(and_how_many_O_each_metal_has)": "Ga at 1.82 Å (4 O), Ga at 1.92 Å (5 O), Ga at 1.98 Å (4 O)", "from_the_defect_Å": 2.71, "in_the_perfect_film": "Ga at 1.80 Å (4 O), Ga at 1.88 Å (5 O), Ga at 2.02 Å (5 O)", "moved_from_there_Å": 0.15, "in_the_perfect_film_in_r²SCAN": {"C_Q_MHz": 5.29, "η": 0.92}, "C_Q_MHz": {"r²SCAN": 5.69, "LAK": 5.32, "HSE06": 5.81}, "η": {"r²SCAN": 0.77, "LAK": 0.8, "HSE06": 0.77}}, {"nucleus": "⁷¹Ga of atom 6", "is": "the nearest metal to an H on metal", "neighbours": "O at 1.87, 1.89, 2.01 and 2.04 Å; H at 1.65 Å; nearest metal Ga at 2.79 Å", "from_the_defect_Å": 1.65, "in_the_perfect_film": "O at 1.85, 1.88, 1.90, 2.00 and 2.02 Å; nearest metal Ga at 2.77 Å", "moved_from_there_Å": 0.08, "in_the_perfect_film_in_r²SCAN": {"C_Q_MHz": -24.3, "η": 0.28}, "C_Q_MHz": {"r²SCAN": -24.4, "LAK": -24.5, "HSE06": -25.1}, "η": {"r²SCAN": 0.29, "LAK": 0.28, "HSE06": 0.29}}], "other_atoms_within_4_Å": {"columns": "the atom (and its neighbours), its distance from the defect in Å, C_Q in MHz in the perfect film in r²SCAN, the same here in r²SCAN, LAK and HSE06, and η here in r²SCAN", "rows": ["Ga 58 (4 O and 1 H, was 5 O) 1.93 18.4 20.8 20.8 21.6 0.87", "O 94 (Ga3) 2.42 5.54 5.35 4.88 5.58 0.65", "O 137 (Ga3) 2.64 4.33 4.92 4.68 5.03 0.40", "O 116 (Ga3) 2.66 6.58 6.75 6.31 6.92 0.43", "O 173 (Ga3) 2.83 5.43 5.22 4.95 5.37 0.80", "O 157 (Ga3) 2.83 5.07 5.22 4.76 5.47 0.51", "Ga 17 (5 O) 2.88 18.5 13.8 13.8 14.0 0.78", "O 140 (Ga3) 3.00 5.59 4.29 4.01 4.44 0.36", "Ga 31 (4 O) 3.04 -13.7 -19.7 -19.8 -20.6 0.33", "O 141 (Ga3) 3.12 6.34 6.25 5.92 6.41 0.38", "O 170 (Ga3) 3.31 6.40 5.85 5.41 6.09 0.39", "Ga 40 (4 O) 3.37 -17.2 -16.7 -16.8 -17.4 0.25", "O 95 (Ga3) 3.52 4.42 4.44 4.19 4.60 0.19", "Ga 0 (4 O) 3.52 13.0 -12.8 -12.8 -13.1 0.79", "O 136 (Ga3) 3.77 5.26 5.18 4.81 5.38 0.75", "O 114 (Ga3) 3.78 4.61 4.47 4.09 4.67 0.77", "Ga 5 (4 O) 3.94 16.6 24.6 24.7 25.3 0.24"]}, "run_times": ["r²SCAN ground state, with core levels and field gradients, in VASP, 2 runs (180 atoms): 492 to 666 s each on 16 vCPUs (AMD EPYC).", "LAK ground state, with core levels and field gradients, in VASP (180 atoms): 745 s on 16 vCPUs (AMD EPYC).", "HSE06 ground state, with core levels and field gradients, in VASP (180 atoms): 2,524 s on 16 vCPUs (AMD EPYC)."]}